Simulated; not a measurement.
{"formula": "YSc2Hf", "space_group": "R3m", "property": "relaxed structure and formation energy", "method": {"name": "r²SCAN", "program": "dft", "known_error": "On alloys and other crystals with few anions or none in our tests, it missed measured formation enthalpies by 0.05 eV per atom and volumes by 1.5% on average. Its competing phases and elements may have used any of our builds. Put on one zero, their energies agreed within 0.13 meV per atom in nine of ten, but about one magnetic run in fifty ended in another state."}, "notes": ["A learned potential took the relaxation's first steps, and DFT finished it. No distortion of lower symmetry was looked for, except any that an order of spins or orbitals brings, so the crystal may be unstable against one.", "The values with spin–orbit coupling rest on a further run, with no atom moved and the spins started along c. All the others leave it out.", "The hull is built from a list of measured and predicted phases of these elements, in the same method. Most of those were relaxed by a learned potential and then loosely by DFT, which in a few left the potential's cell as it was.", "In our tests the cohesive energies of 22 transition metals missed by 0.4 eV per atom on average, and a compound carries its elements' errors in proportion.", "The states at the Fermi level are averaged over about 0.1 eV.", "A label such as Sc1 counts that element's sites, in the structure's order.", "The formation energy is relative to hcp Y (ferromagnetic in r²SCAN, unlike the real metal; the moments lower that metal by about 40 meV per Y atom), hcp Sc (ferromagnetic in r²SCAN, unlike the real metal; the moments lower that metal by about 40 meV per Sc atom) and hcp Hf.", "Our list of phases has no other structure of this formula, so none was compared.", "r²SCAN can give a metal moments that are too large, or that the real one lacks, and can choose the wrong order."], "values": {"formation_energy_eV_per_atom": 0.102, "energy_above_hull_meV_per_atom": 104, "cohesive_energy_eV_per_atom": 4.53, "band_gap_eV": 0.0, "states_at_fermi_level_per_eV_per_atom": 0.83, "unenhanced_sommerfeld_coefficient_mJ_per_K2_per_mol_of_atoms": 1.95, "density_g_per_cm3": 5.69, "volume_Å3_per_atom": 26.05, "magnetic_order": "antiferromagnetic", "kind_of_order_is_decided_in_this_method": true, "net_moment_μB_per_formula_unit": 0.0, "formation_energy_with_spin_orbit_eV_per_atom": 0.099, "band_gap_with_spin_orbit_eV": 0.0, "states_at_fermi_level_with_spin_orbit_per_eV_per_atom": 0.84, "dimensions_of_bonding": 3, "is_polar": true, "nearest_neighbours_Å": {"Sc–Hf": 3.14, "Y–Y": 3.34}, "neighbours": {"Y": "6 Y at 3.34 Å and 6 Sc (3 at 3.44 and 3 at 3.51 Å) [anticuboctahedron]", "Sc1": "3 Hf at 3.14 Å, 6 Sc at 3.34 Å and 3 Y at 3.44 Å [anticuboctahedron]", "Sc2": "3 Hf at 3.18 Å, 6 Sc at 3.34 Å and 3 Y at 3.51 Å [cuboctahedron]", "Hf": "6 Sc (3 at 3.14 and 3 at 3.18 Å) and 6 Hf at 3.34 Å [cuboctahedron]"}, "lowest_mixture_of_other_formulas": [{"formula": "Sc", "share_of_atoms": 0.45}, {"formula": "ScHf5", "space_group": "P-62m", "share_of_atoms": 0.3, "formation_energy_eV_per_atom": -0.006, "structure_is_from": "the Materials Project"}, {"formula": "Y", "share_of_atoms": 0.25}], "energy_above_that_mixture_meV_per_atom": 104}, "structure": {"cell": {"a": 3.34, "c": 32.347}, "sites": [["Y", "3a", 0, 0, 0], ["Sc", "3a", 0, 0, 0.2452], ["Sc", "3a", 0, 0, 0.4238], ["Hf", "3a", 0, 0, 0.8352]], "relaxed_in": "r²SCAN", "before_relaxation": {"source": "a calculated one from the Alexandria database", "space_group": "R3m", "cell": {"a": 3.317, "c": 32.088}, "sites": [["Y", "3a", 0, 0, 0], ["Sc", "3a", 0, 0, 0.2452], ["Sc", "3a", 0, 0, 0.4232], ["Hf", "3a", 0, 0, 0.8346]]}}, "run_times": {"relaxation_and_ground_state": ["The learned potential PET-MAD, first guess at the structure, which DFT may not use (4 atoms): 10 s on 4 vCPUs (AMD EPYC).", "r²SCAN single point, 12 runs: from 7 s (4 atoms, 432 k-points, light settings) to 72 s (8 atoms, 289 k-points, spin-polarised, light settings) on 4 vCPUs (Intel Xeon), summing to 6.7 min.", "r²SCAN single point, 10 runs (spin-polarised): from 33 s (16 atoms, 108 k-points, light settings) to 4.4 min (8 atoms, 392 k-points, light settings) on 16 vCPUs, summing to 19 min.", "r²SCAN relaxation, 4 runs (spin-polarised): from 20 s (4 atoms, 432 k-points, 5 steps) to 82 s (4 atoms, 2,048 k-points, 4 steps) on 16 vCPUs (Intel Xeon), summing to 3.1 min.", "r²SCAN single point with band energies (8 atoms, 1,024 k-points, bands at 113 k-points, spin-polarised): 1.9 min on 16 vCPUs (Intel Xeon).", "r²SCAN single point with density of states (8 atoms, 100 k-points, 800-point k-mesh for the density of states, spin-polarised): 16 s on 16 vCPUs (Intel Xeon).", "r²SCAN+SOC single point with density of states (8 atoms, 100 k-points, 800-point k-mesh for the density of states): 53 s on 16 vCPUs (Intel Xeon).", "Together these used 7.2 vCPU-hours."]}}